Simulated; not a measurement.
{"material": "amorphous Ta₅₂Ga₃₅Nb₁₃ oxide", "nominal_atomic_percent": {"Ga": 11.11, "Nb": 4.13, "O": 68.25, "Ta": 16.51}, "how_its_cells_were_made": "The learned potential PET-MAD-S 1.6 cooled 6 melts of about 101 atoms (starting temperature 4100 to 4500 K) at 90 to 99 K/ps, with its pressure corrected to DFT's, to 45% of their starting temperature, and then to 300 K in a few ps. VASP, in r²SCAN+rVV10 without spin, then relaxed each glass's atoms and volume at 0 K. Springs kept the hot anions from pairing. So fast a quench leaves more disorder than a real glass has, and the composition may really crystallise or unmix.", "cell": "Number 6 of 6. One cell's values scatter about the glass's.", "atoms_in_the_cell": {"Ga": 11, "Nb": 4, "O": 69, "Ta": 17}, "structure": {"method": "A learned potential's quench, last relaxed in r²SCAN+rVV10 by our DFT code.", "cubic_cell_side_angstrom": 11.038, "positions_angstrom": {"Ga": [[10.85, 1.33, 7.51], [7.41, 4.8, 11.01], [2.36, 2.73, 8.81], [4.39, 3.42, 10.66], [7.89, 0.55, 7.22], [7.59, 6.89, 8.69], [7.08, 9.92, 9.75], [10.39, 10.88, 3.18], [0.89, 0.71, 10.55], [8.28, 6.46, 2.57], [8.67, 3.51, 8.4]], "Nb": [[1.02, 3.66, 1.06], [0.61, 4.63, 6.78], [4.74, 7.03, 10.16], [2.54, 9.12, 3.17]], "O": [[6.95, 10.64, 2.7], [1.15, 10.78, 3.59], [2.55, 0.24, 0.15], [5.76, 7.76, 8.57], [7.94, 4.86, 1.74], [10.51, 3.92, 2.25], [0.85, 4.91, 4.93], [10.42, 3.23, 7.62], [2.43, 3.34, 10.57], [8.51, 2.19, 9.66], [4.26, 9.72, 1.96], [0.94, 7.67, 9.96], [0.05, 10.19, 10.2], [2.66, 8.79, 7.04], [6.3, 3.4, 10.48], [7.76, 5.06, 7.92], [1.11, 8.06, 4.0], [0.22, 8.97, 7.77], [1.09, 1.4, 8.85], [1.12, 6.64, 6.51], [4.53, 2.92, 1.41], [4.17, 10.19, 9.12], [4.12, 2.14, 9.05], [2.91, 2.11, 4.21], [5.44, 0.65, 0.04], [6.17, 8.69, 4.03], [9.6, 11.03, 7.67], [7.7, 7.29, 6.76], [7.36, 0.84, 5.17], [7.84, 2.24, 1.46], [0.54, 1.14, 5.85], [7.95, 2.41, 7.0], [4.88, 7.19, 5.83], [1.62, 8.88, 1.48], [4.55, 5.03, 3.67], [9.2, 9.86, 4.14], [10.19, 9.96, 1.65], [0.63, 5.25, 0.21], [4.28, 5.34, 10.62], [9.92, 6.44, 3.32], [2.99, 0.65, 6.84], [3.44, 7.08, 8.58], [5.37, 1.86, 6.63], [2.28, 3.9, 2.37], [8.04, 10.89, 10.96], [9.97, 7.97, 5.75], [9.61, 7.02, 8.47], [6.28, 4.49, 5.96], [8.18, 8.78, 8.94], [7.94, 8.12, 1.93], [5.56, 2.5, 3.91], [7.89, 9.78, 6.46], [3.64, 8.28, 10.93], [5.17, 10.05, 6.71], [0.29, 1.98, 0.63], [7.21, 6.27, 4.18], [5.55, 7.17, 2.07], [6.6, 0.33, 8.6], [3.31, 10.2, 4.56], [5.99, 9.07, 11.0], [9.73, 5.36, 6.03], [9.11, 4.78, 10.1], [9.73, 1.52, 3.29], [0.77, 5.58, 8.58], [3.52, 7.6, 3.57], [9.87, 7.36, 0.28], [2.09, 3.61, 7.23], [6.78, 6.39, 10.33], [8.18, 3.61, 4.41]], "Ta": [[4.1, 10.31, 0.04], [7.88, 5.62, 5.96], [8.95, 3.09, 2.76], [0.01, 6.76, 4.73], [4.49, 8.37, 7.2], [6.61, 2.71, 5.47], [5.21, 6.79, 3.91], [2.17, 0.66, 5.07], [9.42, 8.81, 7.37], [0.03, 8.89, 0.46], [7.46, 10.11, 4.53], [1.54, 7.61, 8.12], [10.49, 6.12, 10.0], [6.32, 9.02, 1.94], [7.26, 1.53, 10.88], [4.59, 0.6, 7.82], [4.02, 3.31, 3.1]]}}, "density": {"method": "The volume that VASP's r²SCAN+rVV10 gave after the learned potential's quench.", "known_error": "It was 4% from the measured density (root mean square) in 45 oxide glasses and dense films.", "g_per_cm3": 6.57}, "thermal_conductivity": {"method": "Calculated by the harmonic theory of Allen and Feldman, in r²SCAN+rVV10 without spin, by our plane-wave PAW DFT code. That relaxed the cell's atoms again at its volume, to 0.003 eV/Å, and found its force constants by perturbation theory, at 500 eV and Γ. They were interpolated to 4×4×4 wavevectors, with the long-ranged forces of the Born charges. A mode's diffusivity sums its couplings to the others by the heat flux, and we gave that sum's delta function a Gaussian's standard deviation of 1.1 meV, which is four spacings of the lower half of the modes. The modes have Bose–Einstein statistics, and the structure is frozen at every temperature. Anharmonicity, the long free paths of sound waves, any electrons' heat and a film's interfaces are left out.", "known_error": "It usually reads low, and it failed its check on films. For about 55 bulk oxide glasses at room temperature, it gave a median 0.8 of the measured value, and 0.65 to 1.1 for eight in ten. About a quarter of those were measured as diffusivities, which we multiplied by our own heat capacities. For 19 oxide and nitride films the median was 0.8 too, but that range was 0.5 to 1.6, and it predicted the changes between one laboratory's films no better than assuming none. In–Zn and In–Ga–Zn oxides read 0.45 to 0.75, and no oxide of Hf or Zr could be checked. Other temperatures are nearly unchecked, and the cold values can be much lower still, as Si₃N₄'s was at 100 K.", "at_300_k_w_per_m_k": 0.709, "along_x_y_and_z_at_300_k_w_per_m_k": [0.712, 0.704, 0.71], "by_temperature_w_per_m_k": {"100 K": 0.369, "150 K": 0.5, "200 K": 0.592, "250 K": 0.659, "300 K": 0.709, "400 K": 0.774, "500 K": 0.811, "600 K": 0.835}}, "dielectric_response": {"method": "Perturbation theory in r²SCAN+rVV10 by our DFT code, on a shifted 2×2×2 mesh, with the ions' part from the harmonic modes at Γ. One soft mode can dominate that part in a cell.", "known_error": "These weren't themselves checked against measurements. In 356 oxide cells both constants were a median 2% above those of a method in VASP, whose static constant erred by about 25% against measured oxides. That one was 1.6 to 1.8 times too high for five of nine films with much La or Zr, and only 0.4 to 0.6 of the four highest measured constants, those of Nb₂O₅, SrTa₂O₆, LaLuO₃ and a bismuth borate.", "electronic_dielectric_constant": 4.14, "static_dielectric_constant": 17.5, "mean_born_charges_e": {"Ga": 3.3, "Nb": 5.84, "O": -2.37, "Ta": 6.09}}, "run_times": ["r²SCAN+rVV10 relaxation, perturbation theory with a field and Allen–Feldman sums in our DFT code (101 atoms): 584 s on 16 vCPUs (AMD EPYC)."]}